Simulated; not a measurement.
{"formula": "NbV3O10", "space_group": "P-4m2", "property": "Seebeck coefficient against doping and temperature", "of": {"carriers": "electrons"}, "method": {"name": "Boltzmann equation at a constant relaxation time, on r²SCAN's bands with spin–orbit coupling and without rVV10", "program": "The DFT code and BoltzTraP2 26.3.1", "known_error": "In our only tests with gaps over 1 eV in r²SCAN, on three oxides and TiCoSb, whose gaps reach 2.2 eV, it fell short of all 14 measured coefficients, typically by a third."}, "notes": ["BoltzTraP2 interpolated the bands from 72 k-points that symmetry leaves distinct, and misses further points near the edges by about 1 meV.", "Each mass is that of one parabolic band with as many electrons and the same conductivity or Seebeck coefficient.", "While one sign of carrier conducts, the coefficient depends on how the relaxation time changes with energy, and not on its length. The second set of values has scattering in proportion to the density of states, which in doped crystals missed measurements by more, nearly always falling short, and sometimes had the wrong sign.", "The highest power factor is sought among the dopings of 10¹⁷ to 10²¹ per cm³ that give the coefficient the carriers' own sign, and leave the Fermi level within 0.5 eV of the gap.", "Doping only moves the Fermi level in the static crystal's bands, which is crude at 10²¹ per cm³. Phonon drag and polarons are left out, and whether the crystal can be so doped or so heated isn't calculated.", "The remaining notes are on the crystal's structure and ground state.", "The gap in r²SCAN+rVV10 is typically 20 to 30% too narrow, by our tests."], "caution": "Some of these results are doubtful; see the notes after them.", "values": {"net_doping_per_cm3": [1e+18, 1e+19, 1e+20, 1e+21], "seebeck_coefficient_microvolt_per_K": {"300 K": [-651, -453, -255, -72], "600 K": [-712, -514, -315, -123], "900 K": [-745, -548, -350, -154]}, "seebeck_coefficient_with_scattering_by_density_of_states_microvolt_per_K": {"300 K": [-636, -438, -242, -62], "600 K": [-698, -499, -301, -108], "900 K": [-728, -532, -333, -136]}, "seebeck_coefficient_by_axis_microvolt_per_K": {"a": {"300 K": [-651, -453, -255, -71], "600 K": [-712, -514, -315, -122], "900 K": [-745, -548, -350, -154]}, "c": {"300 K": [-626, -428, -236, -105], "600 K": [-760, -562, -368, -205], "900 K": [-715, -643, -448, -259]}}, "conductivity_over_relaxation_time_1e18_per_ohm_m_s": {"300 K": [0.017, 0.17, 1.7, 16], "600 K": [0.016, 0.16, 1.6, 15], "900 K": [0.015, 0.15, 1.5, 14]}, "conductivity_over_relaxation_time_by_axis_1e18_per_ohm_m_s": {"a": {"300 K": [0.026, 0.26, 2.6, 24], "600 K": [0.024, 0.24, 2.4, 23], "900 K": [0.023, 0.23, 2.2, 21]}, "c": {"300 K": [0.0001, 0.001, 0.0094, 0.082], "600 K": [9.9e-05, 0.00099, 0.0099, 0.11], "900 K": [0.00014, 0.0013, 0.013, 0.16]}}, "undoped_seebeck_coefficient_microvolt_per_K": {"900 K": -284}, "undoped_seebeck_coefficient_with_scattering_by_density_of_states_microvolt_per_K": {"900 K": -241}, "undoped_seebeck_coefficient_by_axis_microvolt_per_K": {"a": {"900 K": -394}, "c": {"900 K": 960}}, "undoped_conductivity_over_relaxation_time_1e18_per_ohm_m_s": {"900 K": 0.00092}, "undoped_conductivity_over_relaxation_time_by_axis_1e18_per_ohm_m_s": {"a": {"900 K": 0.0013}, "c": {"900 K": 0.00022}}, "undoped_carriers_of_each_sign_per_cm3": {"900 K": 3.9e+16}, "fermi_level_above_the_conduction_band_bottom_eV": {"300 K": [-0.14, -0.08, -0.02, 0.1], "600 K": [-0.32, -0.2, -0.08, 0.08], "900 K": [-0.52, -0.34, -0.16, 0.06]}, "conductivity_mass_in_electron_masses": {"300 K": [1.6, 1.6, 1.6, 1.7], "600 K": [1.7, 1.7, 1.7, 1.9], "900 K": [1.9, 1.9, 1.9, 2.0]}, "seebeck_mass_in_electron_masses": {"300 K": [3.4, 3.4, 3.3, 2.5], "600 K": [2.7, 2.7, 2.7, 2.3], "900 K": [2.4, 2.4, 2.3, 2.1]}, "highest_power_factor_over_relaxation_time_1e10_W_per_m_K2_s": {"300 K": 14, "600 K": 25, "900 K": 34}, "doping_at_that_power_factor_per_cm3": {"300 K": 3e+20, "600 K": 5e+20, "900 K": 8e+20}, "seebeck_coefficient_at_that_power_factor_microvolt_per_K": {"300 K": -171, "600 K": -172, "900 K": -177}, "gap_of_these_bands_eV": 1.52}, "structure": {"cell": {"a": 6.606, "c": 4.111}, "sites": [["Nb", "1a", 0, 0, 0], ["V", "1b", 0.5, 0.5, 0], ["V", "2g", 0, 0.5, 0.1527], ["O", "2g", 0, 0.5, 0.7663], ["O", "4j", 0.2278, 0, 0.7417], ["O", "4k", 0.2836, 0.5, 0.2299]], "relaxed_in": "r²SCAN+rVV10", "starting_structure": "a calculated one from the Materials Project"}, "ground_state": {"method": "r²SCAN+rVV10", "program": "dft", "energy_above_hull_meV_per_atom": 98, "magnetic_order": "none"}, "notes_on_the_results": {"notes": ["The bands have a gap of 1.52 eV, against a gap of 1.52 eV without spin–orbit coupling.", "Within 0.3 eV of their bottom, the conduction bands have minima at Γ (one valley).", "The undoped values hang on the gap, and the coefficient above all on the assumption that electrons and holes have the same relaxation time. At 900 K they hold only for a perfect crystal, since a real one's defects can outnumber so few carriers. At 300 and 600 K the gap is too wide for the sums to give them.", "The values without an axis are for grains of all orientations side by side. It can conduct under 5% as well along c as it does at best, so the coefficient there is of little use."]}, "run_times": {"this_property": ["r²SCAN single point, 2 runs (14 atoms): 7 s (48 k-points) and 15 s (192 k-points) on 4 vCPUs (AMD EPYC).", "r²SCAN single point with band energies, 2 runs (14 atoms, 48 k-points): 9 s (bands at 3 k-points) and 16 s (bands at 60 k-points) on 4 vCPUs (AMD EPYC).", "r²SCAN+SOC single point with band energies, 2 runs (14 atoms, 48 k-points): 16 s (bands at 33 k-points) and 22 s (bands at 67 k-points) on 16 vCPUs (AMD EPYC).", "BoltzTraP2, band interpolation and Boltzmann transport (14 atoms, 22 bands, 72 irreducible k-points): 7 s on 4 vCPUs (AMD EPYC).", "BoltzTraP2, band interpolation and search for valleys (14 atoms, 22 bands, 72 irreducible k-points): 3 s on 4 vCPUs (AMD EPYC).", "Together these used 14 vCPU-minutes."]}}